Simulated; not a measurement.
{"formula": "RhInSn", "space_group": "I4/mmm", "property": "Mössbauer parameters", "of": {"nucleus": "119Sn"}, "method": {"name": "r²SCAN", "program": "dft", "known_error": "In our tests its isomer shifts missed 27 measured ones by 0.12 mm/s on average, and its splittings were typically a quarter off, and too large for tin(II)."}, "notes": ["The parameters are for atoms at rest. Velocities are for the γ ray of 23.87 keV. The splitting has the sign of eQVzz, for the excited level's tabulated quadrupole moment Q of −132 mb (Stone, IAEA, INDC(NDS)-0833, 2021).", "The isomer shift is against CaSnO₃ or SnO₂, from the density at the nucleus by a straight line that is fitted to the measured shifts of 27 sites. How well it ranks similar crystals hasn't been tested.", "Spin–orbit coupling is left out, which can move the gradients at and beside In and Sn. In our tests it moved some heavy elements' by next to nothing, and Bi's in Bi₂Se₃ by over half."], "structure": {"cell": {"a": 4.459, "c": 12.743}, "sites": [["Rh", "4e", 0, 0, 0.1238], ["In", "4c", 0, 0.5, 0], ["Sn", "4d", 0, 0.5, 0.25]], "relaxed_in": "r²SCAN", "starting_structure": "a calculated one, made by putting other elements into a structure from the Materials Project or the Crystallography Open Database and relaxing it with the learned potential PET-OMat"}, "values": {"sites": {"Sn": {"isomer_shift_mm_per_s": 1.75, "quadrupole_splitting_mm_per_s": 0.55, "Vzz_1e21_V_per_m2": -6.66, "asymmetry": 0, "Vzz_axis": "along c"}}}, "ground_state": {"method": "r²SCAN", "program": "dft", "energy_above_hull_meV_per_atom": 48, "magnetic_order": "none"}, "notes_on_the_results": {"notes": ["By Löwdin's projections, Sn's valence shell holds 1.33 s and 2.48 p electrons, of which the p orbital along the axis of Vzz holds 0.88 electrons, and the two across it 0.80 each on average. These counts move charge from anions to cations, so they compare only between sites with like neighbours, and to about 0.03 electron. In our tests an imbalance of under 0.2 electron followed the gradient poorly. In a few test crystals an s electron was worth about +3.6 mm/s of shift, and a p electron −0.4."]}, "run_times": {"this_property": ["r²SCAN single point with electric field gradients (6 atoms, 3,200 k-points): 9 s on 16 vCPUs (AMD EPYC).", "r²SCAN single point with electric field gradients (6 atoms, 1,600 k-points): 14 s on 4 vCPUs (AMD EPYC).", "r²SCAN single point (6 atoms, 800 k-points): 17 s on 4 vCPUs (AMD EPYC).", "Together these used 4.5 vCPU-minutes."]}}